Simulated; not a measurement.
{"formula": "KB21H18", "space_group": "C2", "property": "infrared spectrum", "method": {"name": "r²SCAN, from the harmonic vibrations at Γ and the Born charges", "program": "dft", "known_error": "In our tests of r²SCAN on 200 measured infrared and Raman lines of 41 crystals, half of the frequencies were within 1.6% and nine in ten within 7%, soft ones worst, but no intensity was compared with a measurement."}, "notes": ["By symmetry, the optical modes are 118A + 119B, seen in both Raman and infrared spectra.", "Only a few kinds of bond are examined in naming a mode's motion, so it may also stretch others.", "The lines are at their harmonic, transverse frequencies. Stability away from Γ wasn't calculated. Intensities are areas, averaged over directions and for a mole of the formula as it's written. A relative one has the largest as 100. Brackets give the direction of the field that is absorbed. Only the main shares of the kinetic energy are given.", "Harmonic stretches of bonds to H lie several per cent above the real ones.", "The remaining notes are on the crystal's structure and ground state.", "The gap in r²SCAN is typically 20 to 30% too narrow, by our tests."], "caution": "Some of these results are doubtful; see the notes after them.", "structure": {"cell": {"a": 12.555, "b": 7.132, "c": 16.903, "beta": 95.56}, "sites": [["K", "2a", 0, -0.03, 0], ["K", "2b", 0, 0.2034, 0.5], ["B", "4c", 0.0197, 0.7564, 0.7096], ["B", "4c", 0.0359, 0.7834, 0.6093], ["B", "4c", 0.0477, 0.5541, 0.6532], ["B", "4c", 0.0717, 0.6978, 0.8393], ["B", "4c", 0.0984, 0.9474, 0.6796], ["B", "4c", 0.1187, 0.5752, 0.75], ["B", "4c", 0.1231, 0.465, 0.8456], ["B", "4c", 0.1332, 0.6286, 0.5805], ["B", "4c", 0.1513, 0.8218, 0.7663], ["B", "4c", 0.1606, 0.6372, 0.9205], ["B", "4c", 0.1632, 0.0997, 0.1755], ["B", "4c", 0.164, 0.8659, 0.5963], ["B", "4c", 0.1764, 0.8574, 0.8714], ["B", "4c", 0.1863, 0.494, 0.6608], ["B", "4c", 0.2087, 0.3362, 0.1821], ["B", "4c", 0.2104, 0.218, 0.0921], ["B", "4c", 0.2363, 0.4323, 0.791], ["B", "4c", 0.2382, 0.8984, 0.6876], ["B", "4c", 0.2402, 0.1916, 0.3678], ["B", "4c", 0.2425, 0.9818, 0.108], ["B", "4c", 0.2478, 0.1609, 0.2632], ["H", "4c", 0.0192, 0.4369, 0.3597], ["H", "4c", 0.018, 0.7298, 0.15], ["H", "4c", 0.0425, 0.8267, 0.4316], ["H", "4c", 0.0656, 0.7806, 0.2692], ["H", "4c", 0.067, 0.1039, 0.6845], ["H", "4c", 0.0658, 0.3371, 0.8565], ["H", "4c", 0.071, 0.0657, 0.1788], ["H", "4c", 0.1246, 0.629, 0.983], ["H", "4c", 0.1292, 0.5558, 0.5168], ["H", "4c", 0.1576, 0.005, 0.9], ["H", "4c", 0.1495, 0.2735, 0.0388], ["H", "4c", 0.1489, 0.4618, 0.1866], ["H", "4c", 0.1575, 0.1683, 0.3954], ["H", "4c", 0.1835, 0.9703, 0.5445], ["H", "4c", 0.2057, 0.8576, 0.0672], ["H", "4c", 0.1979, 0.5192, 0.3059], ["H", "4c", 0.2153, 0.3404, 0.6489], ["H", "4c", 0.2415, 0.7826, 0.2313]], "relaxed_in": "r²SCAN", "starting_structure": "a measured one from the Crystallography Open Database"}, "values": {"infrared_active_lines": 237, "strongest_line_cm-1": 2634, "its_intensity_km_per_mol": 326, "total_intensity_km_per_mol": 4673, "highest_polar_longitudinal_frequency_cm-1": 2755, "lines": [{"frequency_cm-1": 34, "symmetry": "B (⊥ b)", "relative_intensity": 0, "raman_active": true, "kinetic_energy": "B 73%, K 17%", "motion": "turns B₂₁H₁₈ groups"}, {"frequency_cm-1": 36, "symmetry": "A (∥ b)", "relative_intensity": 0, "raman_active": true, "kinetic_energy": "B 61%, K 32%"}, {"frequency_cm-1": 45, "symmetry": "B (⊥ b)", "relative_intensity": 0, "raman_active": true, "kinetic_energy": "B 75%, K 18%", "motion": "shifts B₂₁H₁₈ groups"}, {"frequency_cm-1": 46, "symmetry": "A (∥ b)", "relative_intensity": 0, "raman_active": true, "kinetic_energy": "B 75%, K 18%", "motion": "shifts B₂₁H₁₈ groups"}, {"frequency_cm-1": 60, "symmetry": "B (⊥ b)", "relative_intensity": 16, "raman_active": true, "kinetic_energy": "K 75%, B 22%"}, {"frequency_cm-1": 64, "symmetry": "A (∥ b)", "relative_intensity": 0, "raman_active": true, "kinetic_energy": "B 87%", "motion": "shifts B₂₁H₁₈ groups"}, {"frequency_cm-1": 68, "symmetry": "A (∥ b)", "relative_intensity": 14, "raman_active": true, "kinetic_energy": "K 81%, B 17%"}, {"frequency_cm-1": 71, "symmetry": "A (∥ b)", "relative_intensity": 0, "raman_active": true, "kinetic_energy": "B 68%, K 22%", "motion": "turns B₂₁H₁₈ groups"}, {"frequency_cm-1": 78, "symmetry": "B (⊥ b)", "relative_intensity": 9, "raman_active": true, "kinetic_energy": "K 78%, B 19%"}, {"frequency_cm-1": 82, "symmetry": "B (⊥ b)", "relative_intensity": 2, "raman_active": true, "kinetic_energy": "B 69%, K 20%", "motion": "turns B₂₁H₁₈ groups"}, {"frequency_cm-1": 84, "symmetry": "A (∥ b)", "relative_intensity": 0, "raman_active": true, "kinetic_energy": "B 62%, K 28%", "motion": "turns B₂₁H₁₈ groups"}, {"frequency_cm-1": 85, "symmetry": "B (⊥ b)", "relative_intensity": 2, "raman_active": true, "kinetic_energy": "K 76%, B 20%"}, {"frequency_cm-1": 102, "symmetry": "B (⊥ b)", "relative_intensity": 7, "raman_active": true, "kinetic_energy": "K 61%, B 32%"}, {"frequency_cm-1": 111, "symmetry": "A (∥ b)", "relative_intensity": 0, "raman_active": true, "kinetic_energy": "B 81%, H 18%", "motion": "turns B₂₁H₁₈ groups"}, {"frequency_cm-1": 118, "symmetry": "B (⊥ b)", "relative_intensity": 2, "raman_active": true, "kinetic_energy": "B 61%, K 26%", "motion": "turns B₂₁H₁₈ groups"}, {"frequency_cm-1": 179, "symmetry": "A (∥ b)", "relative_intensity": 0, "raman_active": true, "kinetic_energy": "B 79%, H 21%", "motion": "stretches B–B antisymmetrically"}, {"frequency_cm-1": 180, "symmetry": "B (⊥ b)", "relative_intensity": 0, "raman_active": true, "kinetic_energy": "B 79%, H 20%", "motion": "stretches B–B antisymmetrically"}, {"frequency_cm-1": 258, "symmetry": "B (⊥ b)", "relative_intensity": 0, "raman_active": true, "kinetic_energy": "B 86%", "motion": "stretches B–B"}, {"frequency_cm-1": 259, "symmetry": "A (∥ b)", "relative_intensity": 0, "raman_active": true, "kinetic_energy": "B 86%", "motion": "stretches B–B"}, {"frequency_cm-1": 263, "symmetry": "A (∥ b)", "relative_intensity": 0, "raman_active": true, "kinetic_energy": "B 86%", "motion": "stretches B–B"}, {"frequency_cm-1": 264, "symmetry": "B (⊥ b)", "relative_intensity": 0, "raman_active": true, "kinetic_energy": "B 86%", "motion": "stretches B–B"}, {"frequency_cm-1": 340, "symmetry": "B (⊥ b)", "relative_intensity": 0, "raman_active": true, "kinetic_energy": "B 88%", "motion": "stretches B–B antisymmetrically"}, {"frequency_cm-1": 340, "symmetry": "A (∥ b)", "relative_intensity": 0, "raman_active": true, "kinetic_energy": "B 88%", "motion": "stretches B–B antisymmetrically"}, {"frequency_cm-1": 344, "symmetry": "A (∥ b)", "relative_intensity": 0, "raman_active": true, "kinetic_energy": "B 88%", "motion": "stretches B–B antisymmetrically"}, {"frequency_cm-1": 344, "symmetry": "B (⊥ b)", "relative_intensity": 0, "raman_active": true, "kinetic_energy": "B 88%", "motion": "stretches B–B antisymmetrically"}, {"frequency_cm-1": 357, "symmetry": "B (⊥ b)", "relative_intensity": 0, "raman_active": true, "kinetic_energy": "B 94%", "motion": "stretches B–B"}, {"frequency_cm-1": 363, "symmetry": "A (∥ b)", "relative_intensity": 0, "raman_active": true, "kinetic_energy": "B 94%", "motion": "stretches B–B"}, {"frequency_cm-1": 471, "symmetry": "B (⊥ b)", "relative_intensity": 0, "raman_active": true, "kinetic_energy": "B 90%", "motion": "stretches B–B antisymmetrically"}, {"frequency_cm-1": 471, "symmetry": "A (∥ b)", "relative_intensity": 0, "raman_active": true, "kinetic_energy": "B 90%", "motion": "stretches B–B antisymmetrically"}, {"frequency_cm-1": 471, "symmetry": "B (⊥ b)", "relative_intensity": 0, "raman_active": true, "kinetic_energy": "B 90%", "motion": "stretches B–B antisymmetrically"}, {"frequency_cm-1": 472, "symmetry": "A (∥ b)", "relative_intensity": 0, "raman_active": true, "kinetic_energy": "B 90%", "motion": "stretches B–B antisymmetrically"}, {"frequency_cm-1": 503, "symmetry": "B (⊥ b)", "relative_intensity": 0, "raman_active": true, "kinetic_energy": "B 87%", "motion": "stretches B–B antisymmetrically"}, {"frequency_cm-1": 503, "symmetry": "A (∥ b)", "relative_intensity": 0, "raman_active": true, "kinetic_energy": "B 87%", "motion": "stretches B–B antisymmetrically"}, {"frequency_cm-1": 504, "symmetry": "A (∥ b)", "relative_intensity": 0, "raman_active": true, "kinetic_energy": "B 87%", "motion": "stretches B–B antisymmetrically"}, {"frequency_cm-1": 504, "symmetry": "B (⊥ b)", "relative_intensity": 0, "raman_active": true, "kinetic_energy": "B 87%", "motion": "stretches B–B antisymmetrically"}, {"frequency_cm-1": 532, "symmetry": "A (∥ b)", "relative_intensity": 0, "raman_active": true, "kinetic_energy": "B 88%", "motion": "stretches B–B antisymmetrically"}, {"frequency_cm-1": 532, "symmetry": "B (⊥ b)", "relative_intensity": 0, "raman_active": true, "kinetic_energy": "B 88%", "motion": "stretches B–B antisymmetrically"}, {"frequency_cm-1": 533, "symmetry": "B (⊥ b)", "relative_intensity": 0, "raman_active": true, "kinetic_energy": "B 88%", "motion": "stretches B–B antisymmetrically"}, {"frequency_cm-1": 533, "symmetry": "A (∥ b)", "relative_intensity": 0, "raman_active": true, "kinetic_energy": "B 88%", "motion": "stretches B–B antisymmetrically"}, {"frequency_cm-1": 557, "symmetry": "B (⊥ b)", "relative_intensity": 11, "raman_active": true, "kinetic_energy": "B 89%", "motion": "stretches B–B"}, {"frequency_cm-1": 558, "symmetry": "A (∥ b)", "relative_intensity": 0, "raman_active": true, "kinetic_energy": "B 89%", "motion": "stretches B–B"}, {"frequency_cm-1": 569, "symmetry": "B (⊥ b)", "relative_intensity": 0, "raman_active": true, "kinetic_energy": "B 91%", "motion": "stretches B–B antisymmetrically"}, {"frequency_cm-1": 569, "symmetry": "A (∥ b)", "relative_intensity": 0, "raman_active": true, "kinetic_energy": "B 90%", "motion": "stretches B–B antisymmetrically"}, {"frequency_cm-1": 569, "symmetry": "B (⊥ b)", "relative_intensity": 0, "raman_active": true, "kinetic_energy": "B 91%", "motion": "stretches B–B antisymmetrically"}, {"frequency_cm-1": 569, "symmetry": "A (∥ b)", "relative_intensity": 0, "raman_active": true, "kinetic_energy": "B 91%", "motion": "stretches B–B antisymmetrically"}, {"frequency_cm-1": 571, "symmetry": "A (∥ b)", "relative_intensity": 0, "raman_active": true, "kinetic_energy": "B 84%, H 16%", "motion": "stretches B–B antisymmetrically"}, {"frequency_cm-1": 572, "symmetry": "B (⊥ b)", "relative_intensity": 0, "raman_active": true, "kinetic_energy": "B 83%, H 17%", "motion": "stretches B–B antisymmetrically"}, {"frequency_cm-1": 575, "symmetry": "A (∥ b)", "relative_intensity": 0, "raman_active": true, "kinetic_energy": "B 86%", "motion": "stretches B–B antisymmetrically"}, {"frequency_cm-1": 576, "symmetry": "B (⊥ b)", "relative_intensity": 0, "raman_active": true, "kinetic_energy": "B 86%", "motion": "stretches B–B antisymmetrically"}, {"frequency_cm-1": 580, "symmetry": "A (∥ b)", "relative_intensity": 0, "raman_active": true, "kinetic_energy": "B 89%", "motion": "stretches B–B antisymmetrically"}, {"frequency_cm-1": 580, "symmetry": "B (⊥ b)", "relative_intensity": 0, "raman_active": true, "kinetic_energy": "B 89%", "motion": "stretches B–B antisymmetrically"}, {"frequency_cm-1": 581, "symmetry": "A (∥ b)", "relative_intensity": 0, "raman_active": true, "kinetic_energy": "B 90%", "motion": "stretches B–B antisymmetrically"}, {"frequency_cm-1": 582, "symmetry": "B (⊥ b)", "relative_intensity": 0, "raman_active": true, "kinetic_energy": "B 90%", "motion": "stretches B–B antisymmetrically"}, {"frequency_cm-1": 588, "symmetry": "B (⊥ b)", "relative_intensity": 0, "raman_active": true, "kinetic_energy": "B 89%", "motion": "stretches B–B antisymmetrically"}, {"frequency_cm-1": 588, "symmetry": "A (∥ b)", "relative_intensity": 0, "raman_active": true, "kinetic_energy": "B 89%", "motion": "stretches B–B antisymmetrically"}, {"frequency_cm-1": 590, "symmetry": "A (∥ b)", "relative_intensity": 0, "raman_active": true, "kinetic_energy": "B 89%", "motion": "stretches B–B antisymmetrically"}, {"frequency_cm-1": 590, "symmetry": "B (⊥ b)", "relative_intensity": 0, "raman_active": true, "kinetic_energy": "B 89%", "motion": "stretches B–B antisymmetrically"}, {"frequency_cm-1": 601, "symmetry": "B (⊥ b)", "relative_intensity": 0, "raman_active": true, "kinetic_energy": "B 89%", "motion": "stretches B–B"}, {"frequency_cm-1": 601, "symmetry": "A (∥ b)", "relative_intensity": 0, "raman_active": true, "kinetic_energy": "B 89%", "motion": "stretches B–B"}, {"frequency_cm-1": 611, "symmetry": "B (⊥ b)", "relative_intensity": 21, "raman_active": true, "kinetic_energy": "B 85%, H 15%", "motion": "stretches B–B antisymmetrically"}, {"frequency_cm-1": 613, "symmetry": "A (∥ b)", "relative_intensity": 0, "raman_active": true, "kinetic_energy": "B 84%, H 16%", "motion": "stretches B–B antisymmetrically"}, {"frequency_cm-1": 627, "symmetry": "A (∥ b)", "relative_intensity": 0, "raman_active": true, "kinetic_energy": "B 75%, H 25%", "motion": "stretches B–B"}, {"frequency_cm-1": 627, "symmetry": "B (⊥ b)", "relative_intensity": 0, "raman_active": true, "kinetic_energy": "B 75%, H 25%", "motion": "stretches B–B"}, {"frequency_cm-1": 635, "symmetry": "A (∥ b)", "relative_intensity": 0, "raman_active": true, "kinetic_energy": "B 91%", "motion": "stretches B–B antisymmetrically"}, {"frequency_cm-1": 635, "symmetry": "A (∥ b)", "relative_intensity": 0, "raman_active": true, "kinetic_energy": "B 91%", "motion": "stretches B–B antisymmetrically"}, {"frequency_cm-1": 636, "symmetry": "B (⊥ b)", "relative_intensity": 0, "raman_active": true, "kinetic_energy": "B 91%", "motion": "stretches B–B antisymmetrically"}, {"frequency_cm-1": 637, "symmetry": "B (⊥ b)", "relative_intensity": 0, "raman_active": true, "kinetic_energy": "B 91%", "motion": "stretches B–B antisymmetrically"}, {"frequency_cm-1": 675, "symmetry": "A (∥ b)", "relative_intensity": 0, "raman_active": true, "kinetic_energy": "B 79%, H 21%", "motion": "stretches B–B antisymmetrically"}, {"frequency_cm-1": 677, "symmetry": "B (⊥ b)", "relative_intensity": 0, "raman_active": true, "kinetic_energy": "B 79%, H 21%", "motion": "stretches B–B antisymmetrically"}, {"frequency_cm-1": 679, "symmetry": "A (∥ b)", "relative_intensity": 0, "raman_active": true, "kinetic_energy": "B 81%, H 19%", "motion": "stretches B–B antisymmetrically"}, {"frequency_cm-1": 679, "symmetry": "B (⊥ b)", "relative_intensity": 0, "raman_active": true, "kinetic_energy": "B 80%, H 20%", "motion": "stretches B–B antisymmetrically"}, {"frequency_cm-1": 686, "symmetry": "B (⊥ b)", "relative_intensity": 6, "raman_active": true, "kinetic_energy": "B 76%, H 24%", "motion": "stretches B–B antisymmetrically"}, {"frequency_cm-1": 686, "symmetry": "A (∥ b)", "relative_intensity": 11, "raman_active": true, "kinetic_energy": "B 76%, H 24%", "motion": "stretches B–B antisymmetrically"}, {"frequency_cm-1": 689, "symmetry": "B (⊥ b)", "relative_intensity": 10, "raman_active": true, "kinetic_energy": "B 77%, H 23%", "motion": "stretches B–B antisymmetrically"}, {"frequency_cm-1": 689, "symmetry": "A (∥ b)", "relative_intensity": 5, "raman_active": true, "kinetic_energy": "B 77%, H 23%", "motion": "stretches B–B antisymmetrically"}, {"frequency_cm-1": 694, "symmetry": "A (∥ b)", "relative_intensity": 0, "raman_active": true, "kinetic_energy": "B 94%", "motion": "stretches B–B antisymmetrically"}, {"frequency_cm-1": 694, "symmetry": "B (⊥ b)", "relative_intensity": 0, "raman_active": true, "kinetic_energy": "B 94%", "motion": "stretches B–B antisymmetrically"}, {"frequency_cm-1": 708, "symmetry": "B (⊥ b)", "relative_intensity": 5, "raman_active": true, "kinetic_energy": "B 76%, H 24%", "motion": "stretches B–B"}, {"frequency_cm-1": 708, "symmetry": "A (∥ b)", "relative_intensity": 0, "raman_active": true, "kinetic_energy": "B 71%, H 29%", "motion": "stretches B–B"}, {"frequency_cm-1": 709, "symmetry": "B (⊥ b)", "relative_intensity": 0, "raman_active": true, "kinetic_energy": "B 82%, H 18%", "motion": "stretches B–B"}, {"frequency_cm-1": 710, "symmetry": "A (∥ b)", "relative_intensity": 0, "raman_active": true, "kinetic_energy": "B 82%, H 18%", "motion": "stretches B–B"}, {"frequency_cm-1": 710, "symmetry": "A (∥ b)", "relative_intensity": 0, "raman_active": true, "kinetic_energy": "B 72%, H 28%", "motion": "stretches B–B"}, {"frequency_cm-1": 710, "symmetry": "B (⊥ b)", "relative_intensity": 0, "raman_active": true, "kinetic_energy": "B 70%, H 30%", "motion": "stretches B–B"}, {"frequency_cm-1": 712, "symmetry": "A (∥ b)", "relative_intensity": 0, "raman_active": true, "kinetic_energy": "B 67%, H 33%", "motion": "stretches B–B"}, {"frequency_cm-1": 712, "symmetry": "B (⊥ b)", "relative_intensity": 0, "raman_active": true, "kinetic_energy": "B 65%, H 35%", "motion": "stretches B–B"}, {"frequency_cm-1": 739, "symmetry": "A (∥ b)", "relative_intensity": 9, "raman_active": true, "kinetic_energy": "B 66%, H 34%", "motion": "stretches B–B"}, {"frequency_cm-1": 740, "symmetry": "B (⊥ b)", "relative_intensity": 4, "raman_active": true, "kinetic_energy": "B 66%, H 34%", "motion": "stretches B–B"}, {"frequency_cm-1": 740, "symmetry": "B (⊥ b)", "relative_intensity": 10, "raman_active": true, "kinetic_energy": "B 66%, H 34%", "motion": "stretches B–B"}, {"frequency_cm-1": 741, "symmetry": "A (∥ b)", "relative_intensity": 0, "raman_active": true, "kinetic_energy": "B 67%, H 33%", "motion": "stretches B–B"}, {"frequency_cm-1": 745, "symmetry": "B (⊥ b)", "relative_intensity": 9, "raman_active": true, "kinetic_energy": "B 69%, H 31%", "motion": "stretches B–B"}, {"frequency_cm-1": 746, "symmetry": "A (∥ b)", "relative_intensity": 3, "raman_active": true, "kinetic_energy": "B 67%, H 33%", "motion": "stretches B–B"}, {"frequency_cm-1": 749, "symmetry": "A (∥ b)", "relative_intensity": 0, "raman_active": true, "kinetic_energy": "H 53%, B 47%"}, {"frequency_cm-1": 750, "symmetry": "B (⊥ b)", "relative_intensity": 0, "raman_active": true, "kinetic_energy": "H 52%, B 48%"}, {"frequency_cm-1": 751, "symmetry": "B (⊥ b)", "relative_intensity": 0, "raman_active": true, "kinetic_energy": "B 52%, H 48%"}, {"frequency_cm-1": 751, "symmetry": "A (∥ b)", "relative_intensity": 0, "raman_active": true, "kinetic_energy": "B 55%, H 45%", "motion": "stretches B–B"}, {"frequency_cm-1": 753, "symmetry": "B (⊥ b)", "relative_intensity": 0, "raman_active": true, "kinetic_energy": "B 50%, H 50%"}, {"frequency_cm-1": 754, "symmetry": "A (∥ b)", "relative_intensity": 0, "raman_active": true, "kinetic_energy": "B 50%, H 50%"}, {"frequency_cm-1": 758, "symmetry": "B (⊥ b)", "relative_intensity": 0, "raman_active": true, "kinetic_energy": "B 54%, H 46%", "motion": "stretches B–B antisymmetrically"}, {"frequency_cm-1": 758, "symmetry": "A (∥ b)", "relative_intensity": 0, "raman_active": true, "kinetic_energy": "B 53%, H 47%"}, {"frequency_cm-1": 762, "symmetry": "A (∥ b)", "relative_intensity": 0, "raman_active": true, "kinetic_energy": "B 62%, H 38%", "motion": "stretches B–B"}, {"frequency_cm-1": 762, "symmetry": "B (⊥ b)", "relative_intensity": 0, "raman_active": true, "kinetic_energy": "B 62%, H 38%", "motion": "stretches B–B"}, {"frequency_cm-1": 777, "symmetry": "B (⊥ b)", "relative_intensity": 0, "raman_active": true, "kinetic_energy": "B 61%, H 39%", "motion": "stretches B–B"}, {"frequency_cm-1": 777, "symmetry": "A (∥ b)", "relative_intensity": 0, "raman_active": true, "kinetic_energy": "B 67%, H 33%", "motion": "stretches B–B antisymmetrically"}, {"frequency_cm-1": 779, "symmetry": "B (⊥ b)", "relative_intensity": 0, "raman_active": true, "kinetic_energy": "B 67%, H 33%", "motion": "stretches B–B antisymmetrically"}, {"frequency_cm-1": 780, "symmetry": "A (∥ b)", "relative_intensity": 0, "raman_active": true, "kinetic_energy": "B 67%, H 33%", "motion": "stretches B–B"}, {"frequency_cm-1": 783, "symmetry": "A (∥ b)", "relative_intensity": 2, "raman_active": true, "kinetic_energy": "H 59%, B 41%", "motion": "bends B₂₁H₁₈ groups"}, {"frequency_cm-1": 784, "symmetry": "B (⊥ b)", "relative_intensity": 1, "raman_active": true, "kinetic_energy": "H 50%, B 50%"}, {"frequency_cm-1": 785, "symmetry": "B (⊥ b)", "relative_intensity": 1, "raman_active": true, "kinetic_energy": "H 55%, B 45%"}, {"frequency_cm-1": 786, "symmetry": "A (∥ b)", "relative_intensity": 1, "raman_active": true, "kinetic_energy": "B 50%, H 50%"}, {"frequency_cm-1": 790, "symmetry": "B (⊥ b)", "relative_intensity": 0, "raman_active": true, "kinetic_energy": "B 50%, H 50%"}, {"frequency_cm-1": 792, "symmetry": "A (∥ b)", "relative_intensity": 2, "raman_active": true, "kinetic_energy": "B 75%, H 25%", "motion": "stretches B–B antisymmetrically"}, {"frequency_cm-1": 792, "symmetry": "B (⊥ b)", "relative_intensity": 0, "raman_active": true, "kinetic_energy": "B 84%, H 16%", "motion": "stretches B–B antisymmetrically"}, {"frequency_cm-1": 793, "symmetry": "A (∥ b)", "relative_intensity": 1, "raman_active": true, "kinetic_energy": "B 62%, H 38%", "motion": "stretches B–B antisymmetrically"}, {"frequency_cm-1": 794, "symmetry": "B (⊥ b)", "relative_intensity": 5, "raman_active": true, "kinetic_energy": "B 59%, H 41%", "motion": "stretches B–B"}, {"frequency_cm-1": 796, "symmetry": "A (∥ b)", "relative_intensity": 0, "raman_active": true, "kinetic_energy": "B 59%, H 41%", "motion": "stretches B–B antisymmetrically"}, {"frequency_cm-1": 797, "symmetry": "A (∥ b)", "relative_intensity": 0, "raman_active": true, "kinetic_energy": "B 84%, H 16%", "motion": "stretches B–B antisymmetrically"}, {"frequency_cm-1": 797, "symmetry": "B (⊥ b)", "relative_intensity": 1, "raman_active": true, "kinetic_energy": "B 65%, H 35%", "motion": "stretches B–B antisymmetrically"}, {"frequency_cm-1": 798, "symmetry": "B (⊥ b)", "relative_intensity": 0, "raman_active": true, "kinetic_energy": "B 76%, H 24%", "motion": "stretches B–B antisymmetrically"}, {"frequency_cm-1": 798, "symmetry": "A (∥ b)", "relative_intensity": 0, "raman_active": true, "kinetic_energy": "B 72%, H 28%", "motion": "stretches B–B antisymmetrically"}, {"frequency_cm-1": 799, "symmetry": "B (⊥ b)", "relative_intensity": 2, "raman_active": true, "kinetic_energy": "B 63%, H 37%", "motion": "stretches B–B antisymmetrically"}, {"frequency_cm-1": 802, "symmetry": "A (∥ b)", "relative_intensity": 0, "raman_active": true, "kinetic_energy": "H 54%, B 46%"}, {"frequency_cm-1": 823, "symmetry": "B (⊥ b)", "relative_intensity": 0, "raman_active": true, "kinetic_energy": "B 53%, H 47%"}, {"frequency_cm-1": 823, "symmetry": "A (∥ b)", "relative_intensity": 0, "raman_active": true, "kinetic_energy": "B 54%, H 46%"}, {"frequency_cm-1": 827, "symmetry": "B (⊥ b)", "relative_intensity": 0, "raman_active": true, "kinetic_energy": "B 54%, H 46%"}, {"frequency_cm-1": 827, "symmetry": "A (∥ b)", "relative_intensity": 0, "raman_active": true, "kinetic_energy": "B 54%, H 46%"}, {"frequency_cm-1": 829, "symmetry": "B (⊥ b)", "relative_intensity": 0, "raman_active": true, "kinetic_energy": "B 50%, H 50%"}, {"frequency_cm-1": 832, "symmetry": "A (∥ b)", "relative_intensity": 0, "raman_active": true, "kinetic_energy": "H 50%, B 50%"}, {"frequency_cm-1": 837, "symmetry": "B (⊥ b)", "relative_intensity": 1, "raman_active": true, "kinetic_energy": "B 69%, H 31%", "motion": "stretches B–B"}, {"frequency_cm-1": 837, "symmetry": "A (∥ b)", "relative_intensity": 0, "raman_active": true, "kinetic_energy": "B 59%, H 41%", "motion": "stretches B–B antisymmetrically"}, {"frequency_cm-1": 838, "symmetry": "B (⊥ b)", "relative_intensity": 0, "raman_active": true, "kinetic_energy": "B 58%, H 42%", "motion": "stretches B–B antisymmetrically"}, {"frequency_cm-1": 839, "symmetry": "A (∥ b)", "relative_intensity": 0, "raman_active": true, "kinetic_energy": "B 65%, H 35%", "motion": "stretches B–B"}, {"frequency_cm-1": 853, "symmetry": "A (∥ b)", "relative_intensity": 0, "raman_active": true, "kinetic_energy": "H 57%, B 43%", "motion": "bends B₂₁H₁₈ groups"}, {"frequency_cm-1": 853, "symmetry": "B (⊥ b)", "relative_intensity": 0, "raman_active": true, "kinetic_energy": "H 57%, B 43%", "motion": "bends B₂₁H₁₈ groups"}, {"frequency_cm-1": 897, "symmetry": "B (⊥ b)", "relative_intensity": 0, "raman_active": true, "kinetic_energy": "B 50%, H 49%"}, {"frequency_cm-1": 897, "symmetry": "A (∥ b)", "relative_intensity": 5, "raman_active": true, "kinetic_energy": "B 50%, H 50%"}, {"frequency_cm-1": 900, "symmetry": "B (⊥ b)", "relative_intensity": 5, "raman_active": true, "kinetic_energy": "H 51%, B 49%"}, {"frequency_cm-1": 900, "symmetry": "A (∥ b)", "relative_intensity": 0, "raman_active": true, "kinetic_energy": "H 51%, B 49%"}, {"frequency_cm-1": 908, "symmetry": "B (⊥ b)", "relative_intensity": 1, "raman_active": true, "kinetic_energy": "H 59%, B 41%", "motion": "bends B₂₁H₁₈ groups"}, {"frequency_cm-1": 909, "symmetry": "A (∥ b)", "relative_intensity": 0, "raman_active": true, "kinetic_energy": "H 59%, B 41%", "motion": "bends B₂₁H₁₈ groups"}, {"frequency_cm-1": 912, "symmetry": "A (∥ b)", "relative_intensity": 0, "raman_active": true, "kinetic_energy": "H 65%, B 35%", "motion": "bends B₂₁H₁₈ groups"}, {"frequency_cm-1": 912, "symmetry": "B (⊥ b)", "relative_intensity": 19, "raman_active": true, "kinetic_energy": "B 56%, H 44%", "motion": "stretches B–B antisymmetrically"}, {"frequency_cm-1": 913, "symmetry": "B (⊥ b)", "relative_intensity": 0, "raman_active": true, "kinetic_energy": "H 66%, B 34%", "motion": "bends B₂₁H₁₈ groups"}, {"frequency_cm-1": 913, "symmetry": "A (∥ b)", "relative_intensity": 0, "raman_active": true, "kinetic_energy": "B 55%, H 45%", "motion": "stretches B–B antisymmetrically"}, {"frequency_cm-1": 916, "symmetry": "A (∥ b)", "relative_intensity": 0, "raman_active": true, "kinetic_energy": "H 79%, B 21%", "motion": "bends B₂₁H₁₈ groups"}, {"frequency_cm-1": 916, "symmetry": "B (⊥ b)", "relative_intensity": 1, "raman_active": true, "kinetic_energy": "H 79%, B 21%", "motion": "bends B₂₁H₁₈ groups"}, {"frequency_cm-1": 918, "symmetry": "B (⊥ b)", "relative_intensity": 0, "raman_active": true, "kinetic_energy": "H 80%, B 20%", "motion": "bends B₂₁H₁₈ groups"}, {"frequency_cm-1": 919, "symmetry": "A (∥ b)", "relative_intensity": 0, "raman_active": true, "kinetic_energy": "H 79%, B 21%", "motion": "bends B₂₁H₁₈ groups"}, {"frequency_cm-1": 922, "symmetry": "B (⊥ b)", "relative_intensity": 2, "raman_active": true, "kinetic_energy": "H 57%, B 43%", "motion": "bends B₂₁H₁₈ groups"}, {"frequency_cm-1": 922, "symmetry": "A (∥ b)", "relative_intensity": 0, "raman_active": true, "kinetic_energy": "H 57%, B 43%", "motion": "bends B₂₁H₁₈ groups"}, {"frequency_cm-1": 923, "symmetry": "A (∥ b)", "relative_intensity": 0, "raman_active": true, "kinetic_energy": "B 50%, H 50%"}, {"frequency_cm-1": 923, "symmetry": "B (⊥ b)", "relative_intensity": 0, "raman_active": true, "kinetic_energy": "B 50%, H 50%"}, {"frequency_cm-1": 927, "symmetry": "B (⊥ b)", "relative_intensity": 0, "raman_active": true, "kinetic_energy": "H 59%, B 41%", "motion": "bends B₂₁H₁₈ groups"}, {"frequency_cm-1": 928, "symmetry": "A (∥ b)", "relative_intensity": 0, "raman_active": true, "kinetic_energy": "H 57%, B 43%", "motion": "bends B₂₁H₁₈ groups"}, {"frequency_cm-1": 929, "symmetry": "A (∥ b)", "relative_intensity": 0, "raman_active": true, "kinetic_energy": "H 59%, B 41%", "motion": "bends B₂₁H₁₈ groups"}, {"frequency_cm-1": 930, "symmetry": "B (⊥ b)", "relative_intensity": 4, "raman_active": true, "kinetic_energy": "H 63%, B 37%", "motion": "bends B₂₁H₁₈ groups"}, {"frequency_cm-1": 930, "symmetry": "B (⊥ b)", "relative_intensity": 2, "raman_active": true, "kinetic_energy": "H 65%, B 35%", "motion": "bends B₂₁H₁₈ groups"}, {"frequency_cm-1": 931, "symmetry": "A (∥ b)", "relative_intensity": 0, "raman_active": true, "kinetic_energy": "H 71%, B 29%", "motion": "bends B₂₁H₁₈ groups"}, {"frequency_cm-1": 939, "symmetry": "A (∥ b)", "relative_intensity": 0, "raman_active": true, "kinetic_energy": "H 72%, B 28%", "motion": "bends B₂₁H₁₈ groups"}, {"frequency_cm-1": 939, "symmetry": "B (⊥ b)", "relative_intensity": 4, "raman_active": true, "kinetic_energy": "H 72%, B 28%", "motion": "bends B₂₁H₁₈ groups"}, {"frequency_cm-1": 942, "symmetry": "B (⊥ b)", "relative_intensity": 5, "raman_active": true, "kinetic_energy": "H 68%, B 32%", "motion": "bends B₂₁H₁₈ groups"}, {"frequency_cm-1": 943, "symmetry": "A (∥ b)", "relative_intensity": 0, "raman_active": true, "kinetic_energy": "H 64%, B 36%", "motion": "bends B₂₁H₁₈ groups"}, {"frequency_cm-1": 944, "symmetry": "B (⊥ b)", "relative_intensity": 5, "raman_active": true, "kinetic_energy": "H 68%, B 32%", "motion": "bends B₂₁H₁₈ groups"}, {"frequency_cm-1": 945, "symmetry": "A (∥ b)", "relative_intensity": 0, "raman_active": true, "kinetic_energy": "H 69%, B 31%", "motion": "bends B₂₁H₁₈ groups"}, {"frequency_cm-1": 948, "symmetry": "B (⊥ b)", "relative_intensity": 4, "raman_active": true, "kinetic_energy": "H 58%, B 42%", "motion": "bends B₂₁H₁₈ groups"}, {"frequency_cm-1": 948, "symmetry": "A (∥ b)", "relative_intensity": 0, "raman_active": true, "kinetic_energy": "H 55%, B 45%"}, {"frequency_cm-1": 951, "symmetry": "A (∥ b)", "relative_intensity": 0, "raman_active": true, "kinetic_energy": "H 74%, B 26%", "motion": "bends B₂₁H₁₈ groups"}, {"frequency_cm-1": 951, "symmetry": "B (⊥ b)", "relative_intensity": 1, "raman_active": true, "kinetic_energy": "H 71%, B 29%", "motion": "bends B₂₁H₁₈ groups"}, {"frequency_cm-1": 952, "symmetry": "A (∥ b)", "relative_intensity": 0, "raman_active": true, "kinetic_energy": "H 73%, B 27%", "motion": "bends B₂₁H₁₈ groups"}, {"frequency_cm-1": 952, "symmetry": "B (⊥ b)", "relative_intensity": 0, "raman_active": true, "kinetic_energy": "H 74%, B 26%", "motion": "bends B₂₁H₁₈ groups"}, {"frequency_cm-1": 953, "symmetry": "A (∥ b)", "relative_intensity": 0, "raman_active": true, "kinetic_energy": "H 64%, B 36%", "motion": "bends B₂₁H₁₈ groups"}, {"frequency_cm-1": 953, "symmetry": "B (⊥ b)", "relative_intensity": 4, "raman_active": true, "kinetic_energy": "H 54%, B 46%"}, {"frequency_cm-1": 955, "symmetry": "A (∥ b)", "relative_intensity": 0, "raman_active": true, "kinetic_energy": "H 56%, B 44%", "motion": "bends B₂₁H₁₈ groups"}, {"frequency_cm-1": 957, "symmetry": "A (∥ b)", "relative_intensity": 0, "raman_active": true, "kinetic_energy": "H 74%, B 26%", "motion": "bends B₂₁H₁₈ groups"}, {"frequency_cm-1": 957, "symmetry": "B (⊥ b)", "relative_intensity": 1, "raman_active": true, "kinetic_energy": "H 74%, B 26%", "motion": "bends B₂₁H₁₈ groups"}, {"frequency_cm-1": 957, "symmetry": "B (⊥ b)", "relative_intensity": 0, "raman_active": true, "kinetic_energy": "H 66%, B 34%", "motion": "bends B₂₁H₁₈ groups"}, {"frequency_cm-1": 964, "symmetry": "B (⊥ b)", "relative_intensity": 2, "raman_active": true, "kinetic_energy": "H 59%, B 41%", "motion": "bends B₂₁H₁₈ groups"}, {"frequency_cm-1": 967, "symmetry": "A (∥ b)", "relative_intensity": 0, "raman_active": true, "kinetic_energy": "H 60%, B 40%", "motion": "bends B₂₁H₁₈ groups"}, {"frequency_cm-1": 969, "symmetry": "B (⊥ b)", "relative_intensity": 0, "raman_active": true, "kinetic_energy": "H 55%, B 45%"}, {"frequency_cm-1": 970, "symmetry": "A (∥ b)", "relative_intensity": 0, "raman_active": true, "kinetic_energy": "H 57%, B 43%", "motion": "bends B₂₁H₁₈ groups"}, {"frequency_cm-1": 975, "symmetry": "B (⊥ b)", "relative_intensity": 0, "raman_active": true, "kinetic_energy": "H 63%, B 37%", "motion": "bends B₂₁H₁₈ groups"}, {"frequency_cm-1": 976, "symmetry": "A (∥ b)", "relative_intensity": 0, "raman_active": true, "kinetic_energy": "H 65%, B 35%", "motion": "bends B₂₁H₁₈ groups"}, {"frequency_cm-1": 982, "symmetry": "B (⊥ b)", "relative_intensity": 0, "raman_active": true, "kinetic_energy": "H 73%, B 27%", "motion": "bends B₂₁H₁₈ groups"}, {"frequency_cm-1": 983, "symmetry": "A (∥ b)", "relative_intensity": 0, "raman_active": true, "kinetic_energy": "H 74%, B 26%", "motion": "bends B₂₁H₁₈ groups"}, {"frequency_cm-1": 1002, "symmetry": "B (⊥ b)", "relative_intensity": 0, "raman_active": true, "kinetic_energy": "H 68%, B 32%", "motion": "bends B₂₁H₁₈ groups"}, {"frequency_cm-1": 1003, "symmetry": "A (∥ b)", "relative_intensity": 0, "raman_active": true, "kinetic_energy": "H 68%, B 32%", "motion": "bends B₂₁H₁₈ groups"}, {"frequency_cm-1": 1020, "symmetry": "B (⊥ b)", "relative_intensity": 57, "raman_active": true, "kinetic_energy": "B 52%, H 48%"}, {"frequency_cm-1": 1024, "symmetry": "A (∥ b)", "relative_intensity": 4, "raman_active": true, "kinetic_energy": "H 51%, B 49%"}, {"frequency_cm-1": 1027, "symmetry": "A (∥ b)", "relative_intensity": 4, "raman_active": true, "kinetic_energy": "H 55%, B 45%", "motion": "bends B₂₁H₁₈ groups"}, {"frequency_cm-1": 1028, "symmetry": "B (⊥ b)", "relative_intensity": 1, "raman_active": true, "kinetic_energy": "H 56%, B 44%", "motion": "bends B₂₁H₁₈ groups"}, {"frequency_cm-1": 1031, "symmetry": "B (⊥ b)", "relative_intensity": 6, "raman_active": true, "kinetic_energy": "H 58%, B 42%", "motion": "bends B₂₁H₁₈ groups"}, {"frequency_cm-1": 1032, "symmetry": "A (∥ b)", "relative_intensity": 0, "raman_active": true, "kinetic_energy": "H 56%, B 44%", "motion": "bends B₂₁H₁₈ groups"}, {"frequency_cm-1": 1035, "symmetry": "B (⊥ b)", "relative_intensity": 2, "raman_active": true, "kinetic_energy": "H 54%, B 46%", "motion": "bends B₂₁H₁₈ groups"}, {"frequency_cm-1": 1035, "symmetry": "A (∥ b)", "relative_intensity": 0, "raman_active": true, "kinetic_energy": "H 58%, B 42%", "motion": "bends B₂₁H₁₈ groups"}, {"frequency_cm-1": 1037, "symmetry": "A (∥ b)", "relative_intensity": 0, "raman_active": true, "kinetic_energy": "H 55%, B 45%", "motion": "bends B₂₁H₁₈ groups"}, {"frequency_cm-1": 1038, "symmetry": "B (⊥ b)", "relative_intensity": 0, "raman_active": true, "kinetic_energy": "H 57%, B 43%", "motion": "bends B₂₁H₁₈ groups"}, {"frequency_cm-1": 1065, "symmetry": "A (∥ b)", "relative_intensity": 2, "raman_active": true, "kinetic_energy": "H 91%", "motion": "bends B₂₁H₁₈ groups"}, {"frequency_cm-1": 1065, "symmetry": "B (⊥ b)", "relative_intensity": 0, "raman_active": true, "kinetic_energy": "H 91%", "motion": "bends B₂₁H₁₈ groups"}, {"frequency_cm-1": 1072, "symmetry": "B (⊥ b)", "relative_intensity": 2, "raman_active": true, "kinetic_energy": "H 91%", "motion": "bends B₂₁H₁₈ groups"}, {"frequency_cm-1": 1072, "symmetry": "A (∥ b)", "relative_intensity": 0, "raman_active": true, "kinetic_energy": "H 91%", "motion": "bends B₂₁H₁₈ groups"}, {"frequency_cm-1": 1090, "symmetry": "B (⊥ b)", "relative_intensity": 0, "raman_active": true, "kinetic_energy": "H 82%, B 18%", "motion": "bends B₂₁H₁₈ groups"}, {"frequency_cm-1": 1090, "symmetry": "A (∥ b)", "relative_intensity": 0, "raman_active": true, "kinetic_energy": "H 82%, B 18%", "motion": "bends B₂₁H₁₈ groups"}, {"frequency_cm-1": 2601, "symmetry": "A (∥ b)", "relative_intensity": 30, "raman_active": true, "kinetic_energy": "H 91%", "motion": "stretches B–H"}, {"frequency_cm-1": 2605, "symmetry": "B (⊥ b)", "relative_intensity": 17, "raman_active": true, "kinetic_energy": "H 91%", "motion": "stretches B–H"}, {"frequency_cm-1": 2606, "symmetry": "A (∥ b)", "relative_intensity": 0, "raman_active": true, "kinetic_energy": "H 91%", "motion": "stretches B–H"}, {"frequency_cm-1": 2608, "symmetry": "B (⊥ b)", "relative_intensity": 41, "raman_active": true, "kinetic_energy": "H 91%", "motion": "stretches B–H"}, {"frequency_cm-1": 2612, "symmetry": "B (⊥ b)", "relative_intensity": 95, "raman_active": true, "kinetic_energy": "H 91%", "motion": "stretches B–H"}, {"frequency_cm-1": 2612, "symmetry": "A (∥ b)", "relative_intensity": 13, "raman_active": true, "kinetic_energy": "H 91%", "motion": "stretches B–H"}, {"frequency_cm-1": 2612, "symmetry": "A (∥ b)", "relative_intensity": 0, "raman_active": true, "kinetic_energy": "H 91%", "motion": "stretches B–H"}, {"frequency_cm-1": 2612, "symmetry": "B (⊥ b)", "relative_intensity": 39, "raman_active": true, "kinetic_energy": "H 91%", "motion": "stretches B–H"}, {"frequency_cm-1": 2619, "symmetry": "A (∥ b)", "relative_intensity": 48, "raman_active": true, "kinetic_energy": "H 91%", "motion": "stretches B–H"}, {"frequency_cm-1": 2620, "symmetry": "B (⊥ b)", "relative_intensity": 85, "raman_active": true, "kinetic_energy": "H 91%", "motion": "stretches B–H"}, {"frequency_cm-1": 2622, "symmetry": "B (⊥ b)", "relative_intensity": 58, "raman_active": true, "kinetic_energy": "H 91%", "motion": "stretches B–H"}, {"frequency_cm-1": 2622, "symmetry": "A (∥ b)", "relative_intensity": 61, "raman_active": true, "kinetic_energy": "H 91%", "motion": "stretches B–H"}, {"frequency_cm-1": 2629, "symmetry": "B (⊥ b)", "relative_intensity": 63, "raman_active": true, "kinetic_energy": "H 91%", "motion": "stretches B–H"}, {"frequency_cm-1": 2629, "symmetry": "A (∥ b)", "relative_intensity": 50, "raman_active": true, "kinetic_energy": "H 91%", "motion": "stretches B–H"}, {"frequency_cm-1": 2632, "symmetry": "B (⊥ b)", "relative_intensity": 18, "raman_active": true, "kinetic_energy": "H 91%", "motion": "stretches B–H"}, {"frequency_cm-1": 2633, "symmetry": "A (∥ b)", "relative_intensity": 0, "raman_active": true, "kinetic_energy": "H 91%", "motion": "stretches B–H"}, {"frequency_cm-1": 2634, "symmetry": "B (⊥ b)", "relative_intensity": 100, "raman_active": true, "kinetic_energy": "H 91%", "motion": "stretches B–H"}, {"frequency_cm-1": 2635, "symmetry": "A (∥ b)", "relative_intensity": 0, "raman_active": true, "kinetic_energy": "H 91%", "motion": "stretches B–H"}, {"frequency_cm-1": 2645, "symmetry": "B (⊥ b)", "relative_intensity": 74, "raman_active": true, "kinetic_energy": "H 91%", "motion": "stretches B–H"}, {"frequency_cm-1": 2646, "symmetry": "A (∥ b)", "relative_intensity": 0, "raman_active": true, "kinetic_energy": "H 91%", "motion": "stretches B–H"}, {"frequency_cm-1": 2649, "symmetry": "B (⊥ b)", "relative_intensity": 57, "raman_active": true, "kinetic_energy": "H 91%", "motion": "stretches B–H"}, {"frequency_cm-1": 2653, "symmetry": "A (∥ b)", "relative_intensity": 20, "raman_active": true, "kinetic_energy": "H 91%", "motion": "stretches B–H"}, {"frequency_cm-1": 2653, "symmetry": "B (⊥ b)", "relative_intensity": 6, "raman_active": true, "kinetic_energy": "H 91%", "motion": "stretches B–H"}, {"frequency_cm-1": 2654, "symmetry": "A (∥ b)", "relative_intensity": 28, "raman_active": true, "kinetic_energy": "H 91%", "motion": "stretches B–H"}, {"frequency_cm-1": 2691, "symmetry": "B (⊥ b)", "relative_intensity": 35, "raman_active": true, "kinetic_energy": "H 91%", "motion": "stretches B–H"}, {"frequency_cm-1": 2691, "symmetry": "A (∥ b)", "relative_intensity": 0, "raman_active": true, "kinetic_energy": "H 91%", "motion": "stretches B–H"}, {"frequency_cm-1": 2710, "symmetry": "B (⊥ b)", "relative_intensity": 6, "raman_active": true, "kinetic_energy": "H 91%", "motion": "stretches B–H"}, {"frequency_cm-1": 2710, "symmetry": "A (∥ b)", "relative_intensity": 8, "raman_active": true, "kinetic_energy": "H 91%", "motion": "stretches B–H"}, {"frequency_cm-1": 2725, "symmetry": "B (⊥ b)", "relative_intensity": 2, "raman_active": true, "kinetic_energy": "H 91%", "motion": "stretches B–H"}, {"frequency_cm-1": 2725, "symmetry": "A (∥ b)", "relative_intensity": 0, "raman_active": true, "kinetic_energy": "H 91%", "motion": "stretches B–H"}, {"frequency_cm-1": 2746, "symmetry": "B (⊥ b)", "relative_intensity": 9, "raman_active": true, "kinetic_energy": "H 91%", "motion": "stretches B–H"}, {"frequency_cm-1": 2746, "symmetry": "A (∥ b)", "relative_intensity": 40, "raman_active": true, "kinetic_energy": "H 91%", "motion": "stretches B–H"}, {"frequency_cm-1": 2751, "symmetry": "B (⊥ b)", "relative_intensity": 35, "raman_active": true, "kinetic_energy": "H 91%", "motion": "stretches B–H"}, {"frequency_cm-1": 2751, "symmetry": "A (∥ b)", "relative_intensity": 0, "raman_active": true, "kinetic_energy": "H 91%", "motion": "stretches B–H"}, {"frequency_cm-1": 2754, "symmetry": "A (∥ b)", "relative_intensity": 32, "raman_active": true, "kinetic_energy": "H 91%", "motion": "stretches B–H"}, {"frequency_cm-1": 2754, "symmetry": "B (⊥ b)", "relative_intensity": 15, "raman_active": true, "kinetic_energy": "H 91%", "motion": "stretches B–H"}]}, "ground_state": {"method": "r²SCAN", "program": "dft", "energy_above_hull_meV_per_atom": 0, "magnetic_order": "none"}, "notes_on_the_results": {"notes": ["The second strongest line, at 2612 cm⁻¹, is 95% as strong as the strongest, so a small error could make them change places.", "The Born charges, as means over directions and each element's atoms, are 1.40 for K, 0.11 for B and −0.21 for H. A line's dipole needn't follow from the mean Born charges, since their principal values run from 1.04 to 1.65 for K, from −0.50 to 0.64 for B and from −0.65 to −0.05 for H.", "The lowest vibration at Γ, at 34 cm⁻¹, is too near zero to tell whether the crystal would distort."]}, "run_times": {"this_property": ["r²SCAN DFPT Γ-point phonons, permittivity and Born charges with their ground state (80 atoms, 15 k-points, further k-points of its own for the field's response): 6.6 min on 16 vCPUs (Intel Xeon)."]}}